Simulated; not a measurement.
{"formula": "CaZnF5", "space_group": "C2/c", "property": "electronic permittivity and Born charges", "method": {"name": "HSE06 perturbation theory, with the ions held, on the structure from r²SCAN, in its magnetic order", "program": "dft", "known_error": "In our tests of HSE06 on 15 magnetic insulators, beside four in which it gave no value or didn't finish, the electronic permittivity was typically 6% from the measured one, and no crystal's mean error was much over 10%, except in two compounds of Eu, whose values were 20 and 51% too high."}, "notes": ["HSE06, or a U, can also open a gap in a crystal that is really a metal, and an insulator's response then doesn't apply to it.", "The indices and the reflectance, at normal incidence, hold well below the gap and above the vibrations, and the polarisability is by Clausius and Mossotti's relation. A single permittivity is a mean over directions, and the single index and the reflectance follow from the mean electronic permittivity. The principal indices are listed lowest first, and the birefringence is their spread.", "Tensors have x along a and y in the plane of a and b, and a Born tensor is that of the atom at its site's listed position, with a row for each direction of the field. An element's sites are numbered in the structure's order.", "The structure's stability wasn't tested in HSE06.", "The remaining notes are on the crystal's structure and ground state.", "Without a U, r²SCAN can turn an insulating oxide or halide with moments into a metal.", "r²SCAN can give a metal moments that are too large, or that the real one lacks, and can choose the wrong order."], "caution": "Some of these results are doubtful; see the notes after them.", "values": {"electronic_permittivity": 3.32, "refractive_index": 1.82, "principal_refractive_indices": [1.598, 1.917, 1.934], "birefringence": 0.336, "reflectance_below_the_gap": 0.085, "electronic_polarisability_Å3_per_formula_unit": 10.4, "electronic_permittivity_tensor": [[3.47, 0, 0.43], [0, 3.74, 0], [0.43, 0, 2.76]], "born_charges_e": [{"site": "Ca", "mean": 3.09, "tensor": [[3.48, 0, 0.49], [0, 3.15, 0], [0.53, 0, 2.64]]}, {"site": "Zn", "mean": 2.04, "tensor": [[1.63, -0.13, -0.5], [0.01, 2.06, 0.09], [-0.5, 0.21, 2.42]]}, {"site": "F1", "mean": -0.97, "tensor": [[-0.52, 0, 0.6], [0, -0.92, 0], [0.58, 0, -1.45]]}, {"site": "F2", "mean": -1.14, "tensor": [[-0.58, -0.1, 0.28], [-0.07, -1.82, 0.12], [0.28, 0.2, -1.03]]}, {"site": "F3", "mean": -0.94, "tensor": [[-1.71, -0.18, -0.57], [-0.08, -0.33, 0.01], [-0.58, -0.04, -0.77]]}]}, "structure": {"cell": {"a": 8.982, "b": 6.369, "c": 7.718, "beta": 115.49}, "sites": [["Ca", "4e", 0, 0.4502, 0.25], ["Zn", "4a", 0, 0, 0], ["F", "4e", 0, 0.08, 0.25], ["F", "8f", 0.0077, 0.3019, 0.9714], ["F", "8f", 0.2267, 0.0138, 0.6157]], "relaxed_in": "r²SCAN", "starting_structure": "a calculated one from the Alexandria database"}, "ground_state": {"method": "r²SCAN", "program": "dft", "energy_above_hull_meV_per_atom": 67, "magnetic_order": "ferromagnetic", "kind_of_order_is_decided_in_this_method": false}, "notes_on_the_results": {"notes": ["The crystal has no gap in r²SCAN, and a separate run found one of 0.73 eV in HSE06.", "Where the gap without exact exchange is narrow or closed, as it is here, HSE06's electronic permittivity can be far off.", "The remaining notes are on the crystal's structure and ground state.", "The magnetic order is undecided, since the lowest states are too close to rank with confidence."]}, "run_times": {"this_property": ["HSE06 single point (14 atoms, 48 k-points, spin-polarised): 17 s on 16 vCPUs (AMD EPYC).", "HSE06 DFPT permittivity and Born charges with their ground state (14 atoms, 48 k-points, further k-points of its own for the field's response, spin-polarised): 5.0 min on 32 vCPUs (AMD EPYC).", "Together these used 2.8 vCPU-hours."]}}